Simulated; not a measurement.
{"formula": "Al7BN8", "space_group": "Cm", "property": "a dopant's or impurity's charge states, levels and formation energy", "of": {"defect": "interstitial Cl"}, "series": ["Guests between the atoms in Al7BN8 (Cm)", "Cl between the atoms in different crystals"], "results": {"r²SCAN": {"method": {"name": "r²SCAN supercell at one k-point, searched from several starting structures in PBEsol, with more supplied afterwards, corrected for its size, and set against HSE06's band edges, with the energies of the states that are stable or nearly so from a larger supercell of 240 atoms", "program": "VASP 6.6.1 for the supercells and the alignment of the band edges, and our DFT code for the host's permittivities, gap in HSE06 and competing phases, with our own scripts for the search, the relaxations and the size correction", "known_error": "As it's run here, against 10 measured levels of interstitials (all in Si or Ge), this method was 0.08 eV off on average, or 7% of the gap (18% at worst), where guessing mid-gap is 27% off. Any that it didn't find in the gap (2) count as at its edge. That passed our mark. The tests of the method as it's run here weren't blind: the calculation, and our rules for which values count, were refined after results on those cases had been seen, though nothing was fitted to them. Formation energies were checked only for 8 interstitial 3d metals in Si, and were 0.43 eV (16%) from measured ones on average, and mostly too low.", "formation_energies": "They are VASP's, all lowered by 0.06 eV, which is our DFT code's difference from it on single points at a charge of +1, each with its own elements. That is because VASP's PAW files here are lighter."}, "values": {"host_band_gap_in_HSE06_eV": 5.08, "stable_charges": [2, 1, -1], "further_charges_may_be_stable": true, "transition_levels": [{"charges": "+2/+1", "above_valence_band_eV": 1.51, "below_conduction_band_eV": 3.58}, {"charges": "+1/-1", "above_valence_band_eV": 3.01, "below_conduction_band_eV": 2.07}], "formation_energy_with_fermi_level_at_valence_band_top_eV": {"+2": 0.49, "+1": 2.0, "-1": 8.03, "-2": 13.19, "-3": 18.26}, "formation_energy_with_fermi_level_in_mid_gap_eV": 4.54, "growth_for_these_energies": {"favours_the_defect": "most", "chemical_potentials_from_elements_at_0_K_eV": {"Cl": -1.63}, "in_equilibrium_with": ["the phases into which the crystal would decompose, in its place", "N₂ gas at 1000 K and 1 bar", "solid AlN from the Materials Project", "solid AlCl₃ from the Materials Project"]}, "unpaired_electrons": {"+2": 1, "+1": 0, "-1": 0}}, "bader_charges": {"method": "Bader's partition of r²SCAN's density in our DFT code, on VASP's structures and spins, in units of e. They are usually much smaller than formal charges.", "by_the_cell's_charge": {"+3": {"guest": -0.9, "nearest_neighbours": [{"element": "Al", "count": 3, "mean_charge": 2.51, "in_the_perfect_crystal": 2.5}, {"element": "B", "count": 1, "mean_charge": 2.28, "in_the_perfect_crystal": 2.16}, {"element": "N", "count": 1, "mean_charge": -0.79, "in_the_perfect_crystal": -2.39}]}, "+2": {"guest": -0.91, "nearest_neighbours": [{"element": "Al", "count": 3, "mean_charge": 2.5, "in_the_perfect_crystal": 2.5}, {"element": "B", "count": 1, "mean_charge": 2.27, "in_the_perfect_crystal": 2.16}, {"element": "N", "count": 1, "mean_charge": -1.1, "in_the_perfect_crystal": -2.39}]}, "+1": {"guest": -0.93, "nearest_neighbours": [{"element": "Al", "count": 3, "mean_charge": 2.5, "in_the_perfect_crystal": 2.5}, {"element": "B", "count": 1, "mean_charge": 2.23, "in_the_perfect_crystal": 2.16}]}, "−1": {"guest": -0.99, "nearest_neighbours": [{"element": "Al", "count": 3, "mean_charge": 2.5, "in_the_perfect_crystal": 2.5}, {"element": "B", "count": 1, "mean_charge": 2.16, "in_the_perfect_crystal": 2.16}]}}}, "second_code": {"method": "Our DFT code repeated the stable states in r²SCAN as single points on VASP's structures and spins, with its own PAW files and its own energies of the elements. It then searched each for a lower electronic state, with the spin free and the atoms held. The structures, the band edges, any change in a larger supercell and any hydrogen-like estimate are taken from the first calculation, so those aren't checked.", "levels_above_valence_band": {"(+2/+1)": {"VASP_eV": 1.51, "dft_eV": 1.52, "difference_as_percent_of_the_gap": 0.1}, "(+1/−1)": {"VASP_eV": 3.01, "dft_eV": 3.02, "difference_as_percent_of_the_gap": 0.2}}, "formation_energy_from_the_elements_in_mid_gap": {"VASP_eV": 2.97, "dft_eV": 2.91, "difference_as_percent": -1.9}, "search_by_charge": {"+3": "It found no state more than 0.05 eV lower.", "+2": "It found no state more than 0.05 eV lower.", "+1": "It found no state more than 0.05 eV lower.", "−1": "It found no state more than 0.05 eV lower."}}, "g0w0": {"method": "Our DFT code ran G₀W₀ from r²SCAN, without spin–orbit coupling, on the host's own cell, with a k-mesh of 3×3×3, and on the defect's closed shells, with the supercell's 96 sites and one k-point. A closed shell's quasiparticle gives the level with the atoms held, and our own code corrects that for the cell's size, taking its charge as a point. VASP's energy of the relaxation that follows is added where an electron leaves, and subtracted where one arrives. A level that takes several electrons at once is the mean of its steps. These levels weren't converged in the cell's size or checked against measurements, and a d or f level can depend strongly on the functional from which G₀W₀ starts.", "host's_gap_eV": 5.84, "levels": {"(+2/+1)": {"r²SCAN's_level_as_percent_of_HSE06's_gap": 30, "G₀W₀'s_level_above_its_valence_band_eV": 1.52, "as_percent_of_its_gap": 26, "steps": [{"from_charge": 1, "to_charge": 2, "G₀W₀'s_level_with_the_atoms_held_eV": 0.28, "r²SCAN's_relaxation_energy_eV": 1.08, "change_in_a_larger_supercell_eV": 0.16}]}}}}, "HSE06": {"method": {"name": "HSE06 supercell at one k-point, with the atoms relaxed from where r²SCAN left them after a search in PBEsol, and from the structures that were supplied afterwards, and corrected for its size, with r²SCAN's changes of energy in a larger supercell of 240 atoms", "program": "Our DFT code, after the semilocal runs in VASP 6.6.1, with our own scripts for the search, the relaxations and the size correction", "known_error": "As it's run here, against 9 measured levels of interstitials (all in Si or Ge), this method was 0.13 eV off on average, or 12% of the gap (28% at worst), where guessing mid-gap is 26% off. Any that it didn't find in the gap (2) count as at its edge. That missed our pass mark, since it lacked over a fifth of the levels. It gave no value for 1 more. The tests of the method as it's run here weren't blind: the calculation, and our rules for which values count, were refined after results on those cases had been seen, though nothing was fitted to them."}, "values": {"host_band_gap_eV": 5.04, "stable_charges": [2, 1, -1, -3], "further_charges_may_be_stable": true, "transition_levels": [{"charges": "+2/+1", "above_valence_band_eV": 1.38, "below_conduction_band_eV": 3.67}, {"charges": "+1/-1", "above_valence_band_eV": 2.95, "below_conduction_band_eV": 2.09}, {"charges": "-1/-3", "above_valence_band_eV": 4.93, "below_conduction_band_eV": 0.11}]}}, "DD-RSH-CAM": {"method": {"name": "DD-RSH-CAM supercell at one k-point, with the atoms relaxed from where r²SCAN left them after a search in PBEsol, and from the structures that were supplied afterwards, and corrected for its size, with r²SCAN's changes of energy in a larger supercell of 240 atoms", "program": "Our DFT code, after the semilocal runs in VASP 6.6.1, with our own scripts for the search, the relaxations and the size correction", "known_error": "As it's run here, against 9 measured levels of interstitials (all in Si or Ge), this method was 0.23 eV off on average, or 20% of the gap (54% at worst), and mostly too high, where guessing mid-gap is 26% off. Any that it didn't find in the gap (2) count as at its edge. That missed our pass mark, since it lacked over a fifth of the levels. It gave no value for 1 more. The tests of the method as it's run here weren't blind: the calculation, and our rules for which values count, were refined after results on those cases had been seen, though nothing was fitted to them."}, "values": {"host_band_gap_eV": 5.89, "stable_charges": [2, 1, -1, -3], "further_charges_may_be_stable": true, "transition_levels": [{"charges": "+2/+1", "above_valence_band_eV": 2.03, "below_conduction_band_eV": 3.87}, {"charges": "+1/-1", "above_valence_band_eV": 3.7, "below_conduction_band_eV": 2.2}, {"charges": "-1/-3", "above_valence_band_eV": 5.53, "below_conduction_band_eV": 0.36}]}}}, "agreement": "The functionals r²SCAN, HSE06 and DD-RSH-CAM agree that this defect can turn positive (a donor level) or negative (an acceptor level), but not on its charges: in r²SCAN it is stable at a charge of +2, +1 and −1; in HSE06 and DD-RSH-CAM at +2, +1, −1 and −3. A level counts here however deep it is, and needn't dope the crystal. Further charges may be stable in each. Of the levels that can be compared, (+2/+1) differs most: r²SCAN, HSE06 and DD-RSH-CAM put it 30%, 27% and 34% of the way up their gaps, and differ by 7% of the gap. These results aren't independent: they share the structures that were supplied, the hybrids otherwise start from r²SCAN's structures and spins, or from each other's, and try no other charge, and r²SCAN takes HSE06's band edges.", "formation_energy_from_the_elements_in_mid_gap": {"about": "The guest comes from its element at 0 K, and any atom that it replaces returns to its own, so no compound limits their chemical potentials. The Fermi level is in the middle of HSE06's gap, and each method has its own lowest charge there. The elements have r²SCAN's structures and magnetic orders in each method, but for weak moments and moves worth under 0.05 eV, and any change that r²SCAN found in a larger supercell is added in each. Unless it's noted otherwise, the r²SCAN and rev-vdW-DF2 values are VASP's, shifted by our DFT code's difference from it on single points in r²SCAN. The HSE06 value comes from the same code and supercells as its levels, with no dispersion forces. The rev-vdW-DF2 value comes from single points in VASP on r²SCAN's structures and spins, at each charge within 0.5 eV of the lowest in r²SCAN. HSE06's and rev-vdW-DF2's formation energies haven't been checked against measurements.", "r²SCAN": {"program": "VASP, shifted towards our DFT code", "charge": 1, "energy_eV": 2.91}, "HSE06": {"program": "our DFT code", "charge": 1, "energy_eV": 2.86, "by_charge_with_fermi_level_at_valence_band_top_eV": {"+2": -1.04, "+1": 0.34, "−1": 6.24, "−3": 16.1}}, "rev-vdW-DF2": {"program": "VASP, shifted towards our DFT code", "charge": 1, "energy_eV": 3.14}, "agreement": {"on_the_sign": "they agree", "spread_eV": 0.28, "spread_as_percent_of_the_mean_size": 9}}, "explaining_quantities": {"about": "These are for the first supercell, and the charges that came out stable, except those whose energy is only an estimate. Each functional relaxes from the last one's structure, and stops once it's predicted to gain under 8 meV more (16 in r²SCAN, after its first step), so distances may be a few hundredths of an Å off its own minimum, or still the last one's. One k-point can split bonds that should be equal, by as much as 6% for a soft centre in a narrow gap, and so a splitting of that size doesn't show a real distortion. A guest's move off its site may be false too. Orbitals are Kohn–Sham ones at the supercell's one k-point, which misses the band edges, and count from that functional's own valence-band top with no correction for the cell's charge, so they aren't transition levels. The nearest atoms needn't all be bonded.", "host_band_edges_on_r²SCAN's_structure_with_the_mean_potentials_aligned": {"r²SCAN": {"valence_band_top_eV": 0.0, "conduction_band_bottom_eV": 4.35}, "HSE06": {"valence_band_top_eV": -0.65, "conduction_band_bottom_eV": 4.43}}, "host_static_permittivity_in_r²SCAN_principal_values": [8.9, 9.5, 9.6], "r²SCAN": {"moments_and_shares": "within VASP's atomic spheres", "by_charge": {"+3": {"is_settled": false, "nearest_atoms_Å": {"Al": [2.18, 2.23, 2.53], "N": [2.62], "B": [2.62]}, "largest_move_of_a_host_atom_Å": 2.24, "the_cell's_moment_μB": 2, "moment_on_the_guest_μB": 0.03, "highest_filled_orbital": {"eV": -0.17, "percent_on_the_guest": 0}, "lowest_empty_orbital": {"eV": 1.03, "percent_on_the_guest": 2}}, "+2": {"no_atom_moved_in_this_functional": true, "nearest_atoms_Å": {"Al": [2.18, 2.23, 2.52], "N": [2.6], "B": [2.65]}, "largest_move_of_a_host_atom_Å": 2.18, "the_cell's_moment_μB": 1, "moment_on_the_guest_μB": 0.02, "highest_filled_orbital": {"eV": 0.18, "percent_on_the_guest": 1}, "lowest_empty_orbital": {"eV": 1.98, "percent_on_the_guest": 4}}, "+1": {"nearest_atoms_Å": {"Al": [2.18, 2.22, 2.56], "B": [2.62]}, "largest_move_of_a_host_atom_Å": 2.53, "the_cell's_moment_μB": 0, "highest_filled_orbital": {"eV": 0.65, "percent_on_the_guest": 3}, "lowest_empty_orbital": {"eV": 4.9, "percent_on_the_guest": 0}}, "-1": {"nearest_atoms_Å": {"B": [1.79], "N": [2.31], "Al": [2.32, 2.36]}, "largest_move_of_a_host_atom_Å": 1.86, "the_cell's_moment_μB": 0, "highest_filled_orbital": {"eV": 0.47, "percent_on_the_guest": 11}, "lowest_empty_orbital": {"eV": 5.08, "percent_on_the_guest": 0}}}}, "HSE06": {"moments_and_shares": "Hirshfeld's and Voronoi's, in our DFT code", "by_charge": {"+3": {"is_settled": false, "nearest_atoms_Å": {"Al": [2.19, 2.24, 2.54], "N": [2.62], "B": [2.63]}, "largest_move_of_a_host_atom_Å": 2.24, "the_cell's_moment_μB": 2, "moment_on_the_guest_μB": 0.04, "highest_filled_orbital": {"eV": -0.19, "percent_on_the_guest": 1}, "lowest_empty_orbital": {"eV": 2.18, "percent_on_the_guest": 3}}, "+2": {"nearest_atoms_Å": {"Al": [2.18, 2.24, 2.52], "N": [2.61], "B": [2.65]}, "largest_move_of_a_host_atom_Å": 2.18, "the_cell's_moment_μB": 1, "moment_on_the_guest_μB": 0.03, "highest_filled_orbital": {"eV": 0.14, "percent_on_the_guest": 1}, "lowest_empty_orbital": {"eV": 2.94, "percent_on_the_guest": 4}}, "+1": {"nearest_atoms_Å": {"Al": [2.19, 2.23, 2.56], "B": [2.62]}, "largest_move_of_a_host_atom_Å": 2.53, "the_cell's_moment_μB": 0, "highest_filled_orbital": {"eV": 0.64, "percent_on_the_guest": 3}, "lowest_empty_orbital": {"eV": 5.63, "percent_on_the_guest": 1}}, "-1": {"nearest_atoms_Å": {"B": [1.79], "N": [2.33], "Al": [2.34, 2.37]}, "largest_move_of_a_host_atom_Å": 1.87, "the_cell's_moment_μB": 0, "highest_filled_orbital": {"eV": 0.45, "percent_on_the_guest": 9}, "lowest_empty_orbital": {"eV": 5.77, "percent_on_the_guest": 0}}, "-3": {"nearest_atoms_Å": {"B": [1.79], "N": [2.33], "Al": [2.34, 2.4]}, "largest_move_of_a_host_atom_Å": 1.85, "the_cell's_moment_μB": 0, "highest_filled_orbital": {"eV": 2.96, "percent_on_the_guest": 0}, "lowest_empty_orbital": {"eV": 5.65, "percent_on_the_guest": 0}}}}, "DD-RSH-CAM": {"moments_and_shares": "Hirshfeld's and Voronoi's, in our DFT code", "by_charge": {"+4": {"is_settled": false, "nearest_atoms_Å": {"Al": [2.19, 2.22, 2.59], "N": [2.62], "B": [2.66]}, "largest_move_of_a_host_atom_Å": 2.23, "the_cell's_moment_μB": 1, "moment_on_the_guest_μB": 0.03, "highest_filled_orbital": {"eV": -0.22, "percent_on_the_guest": 0}, "lowest_empty_orbital": {"eV": 3.15, "percent_on_the_guest": 3}}, "+3": {"is_settled": false, "nearest_atoms_Å": {"Al": [2.19, 2.24, 2.55], "N": [2.62], "B": [2.65]}, "largest_move_of_a_host_atom_Å": 2.23, "the_cell's_moment_μB": 2, "moment_on_the_guest_μB": 0.04, "highest_filled_orbital": {"eV": -0.21, "percent_on_the_guest": 0}, "lowest_empty_orbital": {"eV": 3.42, "percent_on_the_guest": 3}}, "+2": {"nearest_atoms_Å": {"Al": [2.18, 2.24, 2.54], "N": [2.61], "B": [2.66]}, "largest_move_of_a_host_atom_Å": 2.17, "the_cell's_moment_μB": 1, "moment_on_the_guest_μB": 0.03, "highest_filled_orbital": {"eV": 0.16, "percent_on_the_guest": 1}, "lowest_empty_orbital": {"eV": 4.22, "percent_on_the_guest": 4}}, "+1": {"nearest_atoms_Å": {"Al": [2.19, 2.23, 2.58], "B": [2.63]}, "largest_move_of_a_host_atom_Å": 2.54, "the_cell's_moment_μB": 0, "highest_filled_orbital": {"eV": 0.7, "percent_on_the_guest": 3}, "lowest_empty_orbital": {"eV": 6.59, "percent_on_the_guest": 1}}, "-1": {"nearest_atoms_Å": {"B": [1.78], "N": [2.33], "Al": [2.34, 2.38]}, "largest_move_of_a_host_atom_Å": 1.86, "the_cell's_moment_μB": 0, "highest_filled_orbital": {"eV": 0.47, "percent_on_the_guest": 9}, "lowest_empty_orbital": {"eV": 6.68, "percent_on_the_guest": 0}}, "-3": {"nearest_atoms_Å": {"B": [1.79], "N": [2.33], "Al": [2.34, 2.4]}, "largest_move_of_a_host_atom_Å": 1.85, "the_cell's_moment_μB": 0, "highest_filled_orbital": {"eV": 3.19, "percent_on_the_guest": 0}, "lowest_empty_orbital": {"eV": 6.58, "percent_on_the_guest": 0}}}}}, "structure": {"host": {"relaxed_in": "r²SCAN", "relaxed_by": "our DFT code", "cell": {"a": 9.766, "b": 6.092, "c": 7.183, "beta": 132.7}, "sites": [["Al", "2a", 0, 0, 0], ["Al", "2a", 0.0951, 0, 0.6771], ["Al", "2a", 0.5158, 0, 0.004], ["Al", "4b", 0.2637, 0.2519, 0.5113], ["Al", "4b", 0.3422, 0.2447, 0.1726], ["B", "2a", 0.5887, 0, 0.6741], ["N", "2a", 0.3234, 0, 0.0039], ["N", "2a", 0.4203, 0, 0.671], ["N", "2a", 0.7938, 0, 0.9766], ["N", "2a", 0.9055, 0, 0.6749], ["N", "4b", 0.0727, 0.2707, 0.5221], ["N", "4b", 0.1504, 0.2458, 0.1743]], "starting_structure": "an ordered model of a disordered alloy, made by putting other elements into a structure from the Materials Project or the Crystallography Open Database and relaxing it with the learned potential PET-OMat"}, "defect_in_r²SCAN": {"supercell_vectors_Å": [[9.766, 0.0, 0.005], [4.883, -9.137, 0.003], [-0.018, 0.0, -10.558]], "the_16_nearest_atoms_from_the_guest_by_charge_Å": {"+3, not settled": [["Al", -0.93, -1.64, 1.09], ["Al", -0.9, 0.19, -2.03], ["Al", 2.52, 0.14, 0.05], ["N", -0.61, 2.54, 0.22], ["B", -1.24, 1.85, 1.39], ["N", 2.3, 0.17, -1.77], ["N", 2.25, 1.74, 0.94], ["N", 2.48, -1.45, 1.01], ["N", -0.21, -1.36, 2.72], ["N", -0.26, -3.05, 0.14], ["N", -0.32, -1.37, -2.8], ["N", -0.43, 1.71, 2.61], ["N", -2.71, -1.29, 0.94], ["N", -0.15, 1.74, -2.63], ["N", -2.71, 0.23, -1.7], ["Al", 1.63, -2.89, 0.08]], "+2": [["Al", -0.96, -1.62, 1.09], ["Al", -0.91, 0.24, -2.02], ["Al", 2.51, 0.18, 0.05], ["N", -0.74, 2.49, 0.09], ["B", -1.24, 1.92, 1.34], ["N", 2.28, 0.2, -1.77], ["N", 2.23, 1.78, 0.93], ["N", 2.46, -1.42, 1.01], ["N", -0.24, -1.32, 2.71], ["N", -0.28, -3.02, 0.14], ["N", -0.35, -1.33, -2.8], ["N", -2.73, -1.27, 0.94], ["N", -0.45, 1.75, 2.59], ["N", -0.16, 1.77, -2.65], ["N", -2.73, 0.26, -1.7], ["Al", 1.61, -2.86, 0.08]], "+1": [["Al", -0.93, -1.67, 1.05], ["Al", -0.9, 0.16, -2.02], ["Al", 2.55, 0.11, 0.03], ["B", -1.24, 1.89, 1.32], ["N", -1.0, 2.7, 0.21], ["N", 2.3, 0.13, -1.79], ["N", 2.29, 1.71, 0.91], ["N", -0.22, -1.4, 2.69], ["N", 2.47, -1.48, 0.99], ["N", -0.26, -3.07, 0.11], ["N", -0.41, 1.67, 2.58], ["N", -0.15, 1.7, -2.63], ["N", -0.33, -1.4, -2.81], ["N", -2.71, -1.38, 0.91], ["N", -2.71, 0.18, -1.72], ["N", -2.71, 1.55, 1.09]], "-1": [["B", -0.6, -1.46, 0.85], ["N", 0.69, 1.93, -1.05], ["Al", 2.18, 0.71, -0.36], ["Al", -0.34, 0.71, -2.22], ["Al", -0.34, 2.34, 0.52], ["N", -2.16, -1.16, 0.69], ["N", 0.09, -2.58, -0.12], ["N", 0.05, -1.16, 2.31], ["N", 2.6, -0.91, 0.59], ["Al", -2.77, 0.5, -0.23], ["N", -2.17, 2.05, 0.6], ["N", -2.22, 0.52, -2.03], ["N", 0.25, -0.95, -2.9], ["N", 0.25, 2.04, 2.27], ["Al", 2.03, -2.48, -0.22], ["Al", -0.4, -2.49, -2.01]]}}}, "notes": {"on all the methods": ["Charges from +5 to −3 were calculated, in a supercell of 96 atoms whose images lie 9.8 Å apart. There, at one mean-value k-point, away from Γ, VASP relaxed 210 defect structures with PBEsol, and then, with r²SCAN, the best at each charge that the defect held. A relaxation stops, often at its first step in the second functional, once it is predicted to gain under 4 meV more in the first or 8 meV in the second (16 after its first step), and that gain is counted. One that runs out of steps may have up to 50 meV left. The size correction (after Kumagai and Oba) uses a static permittivity of 8.9 to 9.6 by axis. Of the structures in PBEsol, 84 began from random places, at charges of +4, +3, +2, +1, −1, −2 and −3, and 20 of these came to no usable end. Where PBEsol left other forms near the best there, the lowest few were relaxed in r²SCAN too. Last, five in PBEsol began from the best structure of a nearby charge. That stage found no clearly lower state that is counted. After all that, four more structures were supplied, since other runs of ours suggested a lower state or a further stable charge. At +2 there was one that we had relaxed from HSE06's structure in a first pass. At +3, +2 and +1 there were three that we had reached by relaxations, at this charge or others, from a structure that our searches by DFT had found for another guest in this crystal. Each was relaxed in r²SCAN in the first supercell and, if it was sound there, in the larger one, which decides. That lowered r²SCAN's own state by 0.11 eV at +3, 0.32 eV at +2 and 0.16 eV at +1. Each form that we had reached so was also tried in PBEsol at any nearby charge where it seemed promising, and only the best were supplied.", "But for what was supplied, only its likeliest places and some random ones were calculated, so a lower one may have been missed.", "A guest that takes a host atom's site, and leaves that atom between the others, can count as this defect too, but the search often misses such forms. The values aren't compared with those of the two as separate defects, which may cost less.", "Only the nearest neighbours are listed, so longer bonds may be left out.", "Every value leaves out spin–orbit coupling, which in r²SCAN hardly changes the host's gap.", "The host was relaxed with its symmetry kept. On a coarser k-mesh that both codes took, VASP's gap with the supercell's PAW files differs from our DFT code's in HSE06 by −0.005 eV (−0.1%), and in DD-RSH-CAM by −0.019 eV (−0.3%).", "DD-RSH-CAM's share of exact exchange comes from the electronic permittivity in r²SCAN, and wasn't made self-consistent. Fitted to the screening in the random-phase approximation on r²SCAN's bands, its inverse range is 1.45 Å⁻¹.", "The search can still miss a lower structure. In 91 settled defects of a random sample, twelve further random starting structures at each charge that they held lowered the least energy at some Fermi level by over 0.1 eV in 11, in r²SCAN's first supercell. The median of those falls was 0.4 eV (17% of the gap), and the largest 1.9 eV. Counting unstable charges too, 27 of 424 states fell by over 0.1 eV. This record's values include no such further random structures.", "To scale any error here, 0.1 eV is 2% of this crystal's gap in HSE06. The tests and other runs of ours that the methods' notes cite mostly used earlier builds of the programs."], "on r²SCAN": ["Aligned by the mean electrostatic potential, HSE06's valence-band top lies 0.65 eV below r²SCAN's, and its conduction-band bottom 0.08 eV above r²SCAN's, whose gap is 4.35 eV with the supercell's settings. Unless it is said below, a deep level stays put while those edges move, so its depth changes by that edge's shift.", "With r²SCAN, VASP also relaxed the states that are stable or nearly so in a larger supercell, of 240 atoms whose images lie 14.4 Å apart, and corrected them likewise. That changed their energies by −0.46 eV at +4, −0.62 eV at +3, −0.53 eV at +2, −0.38 eV at +1, −0.03 eV at 0, +0.10 eV at −1, +0.14 eV at −2 and +0.34 eV at −3. The results include those changes, while the structures are the first cell's. Any other charge takes the change of the nearest one that was repeated. Counting from the valence-band top, the first cell alone gave (+3/+2) at 0.39 eV; (+2/+1) at 1.35 eV; (+1/−1) at 2.78 eV; (−1/−3) at 4.99 eV. Not all of that is settled. A still larger cell might move (+2/+1), (+1/−1) and the formation energy by up to as much again, either way.", "The level (+1/−1) takes more than one electron at once (negative U), and there the charge 0 lies 1.22 eV higher.", "At a charge of −1, it has 1 B at 1.79 Å and 3 Al at 2.32 to 2.42 Å, and one N atom has moved 1.9 Å away from it. At a charge of +1, it has 3 Al at 2.18 to 2.56 Å and 1 B at 2.62 Å, and one N atom has moved 2.5 Å away from it, and two N have formed a bond of 1.49 Å. At a charge of +2, with one unpaired electron and 60% of the atoms' spin on one N, it has 3 Al at 2.18 to 2.52 Å, 1 N at 2.60 Å and 1 B at 2.65 Å, and one N atom has moved 2.2 Å away from it, and two N have formed a bond of 1.39 Å. At a charge of +3, with two unpaired electrons and 78% of the atoms' spin on two N, it has 3 Al at 2.18 to 2.53 Å, 1 B at 2.62 Å and 1 N at 2.62 Å, and one N atom has moved 2.2 Å away from it, and two N have formed a bond of 1.28 Å.", "These energies put the crystal 135 meV per atom above its competing phases of other formulas, so it is taken as level with them, which narrows the chemical potentials' range or fixes them. From its element at 0 K, whatever else that would form, it costs 1.63 eV less.", "At a charge of +3 the last hole lies on the host, is repelled by the defect, and is bound by less than the valence-band top moves from r²SCAN to HSE06, so that charge isn't counted. Whether a charge more positive than +2 is stable isn't known, since that turns on an energy that this method can't give.", "These numbers aren't settled, and are only for information. With the Fermi level at the valence-band top, the formation energy came out at 3.10 eV at a charge of +5, 0.32 eV at +4 and 0.01 eV at +3. Counted from the valence-band top, the runs put the level (+3/+2) at 0.48 eV.", "With the Fermi level at the valence-band top, the formation energy is 6.23 eV at a charge of 0. By these runs that charge is never stable.", "Cl₂ and N₂ are taken as no richer than at 1000 K and 1 bar, and all else is at 0 K. No growth is in equilibrium with so unstable a crystal. ", "HSE06 often makes so wide a gap too narrow, by a few tenths of an eV or, in the widest, by over 2 eV, so levels may lie further from one edge or both than is given, and one just inside the true gap may be missed. The edges' error also passes into the formation energies of charged states, and of those with a shallow or localised carrier.", "The chemical potentials rest on energies at 0 K in r²SCAN, by our DFT code, of the elements, the host and any competing phases, each relaxed within its symmetry and searched for lower magnetic states in small cells. Those phases were picked from lists of known and predicted crystals by earlier calculations and learned potentials' estimates, so one may have been missed. Unmeasured cells that seem to be only the host with a little of the guest weren't counted.", "At a charge of +3, +2, +1 and −1 it has in effect taken one N's site in the first supercell, so the atom without a site is the host's."], "on HSE06": ["Our DFT code then relaxed the perfect cell and 14 of the defect's structures in HSE06, on the same lattice. The perfect cell's atoms moved by up to 0.01 Å, which gained 0.01 eV, and the defect's structures were given the same moves beforehand. The valence-band top and the gap of 5.04 eV are HSE06's by our DFT code for the crystal's own cell, whose atoms were relaxed likewise, but on a k-mesh and with its symmetry kept. That narrowed the gap by 0.04 eV.", "A charge of +3 isn't counted, since in r²SCAN the last carrier at +3 lies on the host, and is repelled by the defect.", "At each structure's end our DFT code searched for a lower electronic state, with the net spin free. The atoms were held in that search, so it can miss a state that is lower only once they have moved. For the states that count it found none more than 0.03 eV lower.", "Last, this hybrid relaxed the defect straight from each supplied structure. At +3, +2 and +1 that gave the state that counts, whose gain on relaxing is from there.", "With r²SCAN, VASP also relaxed the states that are stable or nearly so in a larger supercell, of 240 atoms whose images lie 14.4 Å apart, and corrected them likewise. That changed their energies by −0.46 eV at +4, −0.62 eV at +3, −0.53 eV at +2, −0.38 eV at +1, −0.03 eV at 0, +0.10 eV at −1, +0.14 eV at −2 and +0.34 eV at −3. HSE06 wasn't run in that cell, and its energies at those charges are given the same changes. A still larger cell might move a level by up to as much again, either way. Any other charge takes the change of the nearest one that was repeated.", "As the Fermi level rises through the gap, the defect's charge seems to go from +3 to +2, then +1, then −1, then −3. (+3/+2) isn't settled, and came out 0.40 eV above the valence-band top and 4.64 eV below the conduction-band bottom. (+2/+1) lies 1.38 eV above the valence-band top and 3.67 eV below the conduction-band bottom. (+1/−1) lies 2.95 eV above the valence-band top and 2.09 eV below the conduction-band bottom. It takes more than one electron at once (negative U), and there the charge 0 lies 1.37 eV higher. (−1/−3) lies 4.93 eV above the valence-band top and 0.11 eV below the conduction-band bottom. It takes more than one electron at once (negative U), and there the charge −2 lies 0.10 eV higher.", "Counting from the valence-band top, the study from r²SCAN's energies, in HSE06's gap of 5.08 eV on r²SCAN's structure, has (+3/+2) at 0.48 eV; (+2/+1) at 1.51 eV; (+1/−1) at 3.01 eV. Not all of that study's levels are settled.", "At a charge of −1, it has 1 B at 1.79 Å and 3 Al at 2.34 to 2.43 Å, and one N atom has moved 1.9 Å away from it. At a charge of +1, it has 3 Al at 2.19 to 2.56 Å and 1 B at 2.62 Å, and one N atom has moved 2.5 Å away from it, and two N have formed a bond of 1.47 Å. At a charge of −3, it has 1 B at 1.79 Å and 3 Al at 2.34 to 2.44 Å, and one N atom has moved 1.9 Å away from it. At a charge of +2, with one unpaired electron and 52% of the atoms' spin on one N, it has 3 Al at 2.18 to 2.52 Å, 1 N at 2.61 Å and 1 B at 2.65 Å, and one N atom has moved 2.2 Å away from it, and two N have formed a bond of 1.38 Å. At a charge of +3, with two unpaired electrons and 72% of the atoms' spin on two N, it has 3 Al at 2.19 to 2.54 Å, 1 N at 2.62 Å and 1 B at 2.63 Å, and one N atom has moved 2.2 Å away from it, and two N have formed a bond of 1.26 Å.", "The defect's own relaxation in HSE06 gained 0.17 eV at +5, 0.08 eV at +4, 0.04 eV at +3, 0.01 eV at +2, 0.01 eV at +1, 0.02 eV at 0, 0.02 eV at −1, 0.03 eV at −2 and 0.03 eV at −3.", "That near the conduction-band bottom, and at so high a charge, (−1/−3) may not lie in the gap at all, given the error of the correction for the cell's size.", "In the study in r²SCAN, the last electron at a charge of −3 is bound hardly more deeply, if at all, than one that traps itself in the perfect crystal, which gains perhaps 0.32 eV with its self-interaction avoided. So it may belong or pass to the host, and that charge may not be stable. HSE06 often makes so wide a gap too narrow, by a few tenths of an eV or, in the widest, by over 2 eV, so levels may lie further from one edge or both than is given, and one just inside the true gap may be missed.", "The search can miss holes that are trapped on separate anions, and the hybrid was given a further start for them only where its notes say so, on one choice of atoms. So a state with several holes may lie lower than any here, by some tenths of an eV or more, which would move or add levels on the valence band's side.", "At a charge of +3, +2, +1, −1 and −3 it has in effect taken one N's site in the first supercell, so the atom without a site is the host's."], "on DD-RSH-CAM": ["Our DFT code then relaxed the perfect cell and 14 of the defect's structures in DD-RSH-CAM, on the same lattice. The perfect cell's atoms hardly moved. The valence-band top and the gap of 5.89 eV are DD-RSH-CAM's by our DFT code for the crystal's own cell, whose atoms were relaxed likewise, but on a k-mesh and with its symmetry kept. That hardly changed the gap. DD-RSH-CAM's share of exact exchange falls from 100% at short range to 23% at long range, which is the inverse of the crystal's electronic permittivity, and is half way between at 0.3 Å.", "A charge of +4 or +3 isn't counted, since in r²SCAN the last carrier at +3 lies on the host, and is repelled by the defect.", "At each structure's end our DFT code searched for a lower electronic state, with the net spin free. The atoms were held in that search, so it can miss a state that is lower only once they have moved. For the states that count it found none more than 0.03 eV lower.", "Last, this hybrid relaxed the defect straight from each supplied structure. At +3, +2 and +1 that gave the state that counts, whose gain on relaxing is from there.", "With r²SCAN, VASP also relaxed the states that are stable or nearly so in a larger supercell, of 240 atoms whose images lie 14.4 Å apart, and corrected them likewise. That changed their energies by −0.46 eV at +4, −0.62 eV at +3, −0.53 eV at +2, −0.38 eV at +1, −0.03 eV at 0, +0.10 eV at −1, +0.14 eV at −2 and +0.34 eV at −3. DD-RSH-CAM wasn't run in that cell, and its energies at those charges are given the same changes. A still larger cell might move a level by up to as much again, either way. Any other charge takes the change of the nearest one that was repeated.", "As the Fermi level rises through the gap, the defect's charge seems to go from +4 to +3, then +2, then +1, then −1, then −3. (+4/+3) isn't settled, and came out 0.12 eV above the valence-band top and 5.77 eV below the conduction-band bottom. (+3/+2) isn't settled, and came out 1.02 eV above the valence-band top and 4.87 eV below the conduction-band bottom. (+2/+1) lies 2.03 eV above the valence-band top and 3.87 eV below the conduction-band bottom. (+1/−1) lies 3.70 eV above the valence-band top and 2.20 eV below the conduction-band bottom. It takes more than one electron at once (negative U), and there the charge 0 lies 1.48 eV higher. (−1/−3) lies 5.53 eV above the valence-band top and 0.36 eV below the conduction-band bottom. It takes more than one electron at once, but there the charge −2 lies 0.09 eV higher, so near that a negative U isn't shown.", "Counting from the valence-band top, the study from r²SCAN's energies, in HSE06's gap of 5.1 eV, has (+3/+2) at 0.48 eV; (+2/+1) at 1.51 eV; (+1/−1) at 3.01 eV. That puts (+3/+2) 4.61 eV, (+2/+1) 3.57 eV and (+1/−1) 2.07 eV below HSE06's conduction-band bottom. Not all of that study's levels are settled.", "At a charge of −1, it has 1 B at 1.78 Å and 3 Al at 2.34 to 2.43 Å, and one N atom has moved 1.9 Å away from it. At a charge of +1, it has 3 Al at 2.19 to 2.58 Å and 1 B at 2.63 Å, and one N atom has moved 2.5 Å away from it, and two N have formed a bond of 1.46 Å. At a charge of −3, it has 1 B at 1.79 Å and 3 Al at 2.34 to 2.44 Å, and one N atom has moved 1.8 Å away from it. At a charge of +2, with one unpaired electron and 56% of the atoms' spin on one N, it has 3 Al at 2.18 to 2.54 Å and 1 N at 2.61 Å, and one N atom has moved 2.2 Å away from it, and two N have formed a bond of 1.37 Å. At a charge of +3, with two unpaired electrons and 74% of the atoms' spin on two N, it has 3 Al at 2.19 to 2.55 Å, 1 N at 2.62 Å and 1 B at 2.65 Å, and one N atom has moved 2.2 Å away from it, and two N have formed a bond of 1.25 Å.", "The defect's own relaxation in DD-RSH-CAM gained 0.30 eV at +5, 0.17 eV at +4, 0.08 eV at +3, 0.03 eV at +2, 0.03 eV at +1, 0.03 eV at 0, 0.02 eV at −1, 0.03 eV at −2 and 0.03 eV at −3.", "That near the valence-band top, and at so high a charge, (+4/+3) may not lie in the gap at all, given the error of the correction for the cell's size.", "In the study in r²SCAN, the last electron at a charge of −3 is bound hardly more deeply, if at all, than one that traps itself in the perfect crystal, which gains perhaps 0.32 eV with its self-interaction avoided. So it may belong or pass to the host, and that charge may not be stable.", "The search can miss holes that are trapped on separate anions, and the hybrid was given a further start for them only where its notes say so, on one choice of atoms. So a state with several holes may lie lower than any here, by some tenths of an eV or more, which would move or add levels on the valence band's side.", "At a charge of +4, +3, +2, +1, −1 and −3 it has in effect taken one N's site in the first supercell, so the atom without a site is the host's."]}, "run_times": ["HSE06 single point, with a search for lower states, in our DFT code (96 atoms): 156 s on 8 vCPUs (AMD EPYC).", "HSE06 relaxation, with a search for lower states, in our DFT code, 12 runs (96 to 97 atoms): 151 to 2,037 s each on 8 vCPUs (AMD EPYC, Intel Xeon).", "HSE06 band edges of the host in our DFT code (16 atoms): 18 s on 16 vCPUs (AMD EPYC).", "HSE06 relaxation of the host's own cell in our DFT code (16 atoms): 50 s on 8 vCPUs (AMD EPYC).", "HSE06 band edges of the host in our DFT code (16 atoms): 128 s on 8 vCPUs (Intel Xeon).", "DD-RSH-CAM single point, with a search for lower states, in our DFT code (96 atoms): 243 s on 8 vCPUs (AMD EPYC).", "DD-RSH-CAM relaxation, with a search for lower states, in our DFT code, 12 runs (96 to 97 atoms): 151 to 3,289 s each on 8 vCPUs (AMD EPYC, Intel Xeon).", "DD-RSH-CAM band edges of the host in our DFT code (16 atoms): 27 s on 16 vCPUs (AMD EPYC).", "DD-RSH-CAM relaxation of the host's own cell in our DFT code (16 atoms): 93 s on 8 vCPUs (AMD EPYC).", "DD-RSH-CAM band edges of the host in our DFT code (16 atoms): 83 s on 8 vCPUs (AMD EPYC).", "HSE06 relaxation, with a search for lower states, in our DFT code, 3 runs (97 atoms): 14 to 28 s each on one H100.", "DD-RSH-CAM relaxation, with a search for lower states, in our DFT code, 3 runs (97 atoms): 22 to 37 s each on one H100.", "HSE06 single point of a reference in our DFT code (2 atoms): 6 s on 8 vCPUs (AMD EPYC).", "r²SCAN single point, with a search for lower states, in our DFT code, 5 runs (96 to 97 atoms): 30 to 180 s each on 8 vCPUs (AMD EPYC, AMD EPYC 9755, Intel Xeon).", "r²SCAN single point of a reference in our DFT code (2 atoms): 5 s on 8 vCPUs (AMD EPYC).", "G₀W₀ of the host in our DFT code (16 atoms): 20 s on 16 vCPUs (AMD EPYC).", "G₀W₀ of a doped supercell in our DFT code (97 atoms): 96 s on 16 vCPUs (AMD EPYC 9755)."]}